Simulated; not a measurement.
{"formula": "CrSe2", "space_group": "P6_3/mmc", "property": "band gap", "method": {"name": "HSE06, without phonons or spin–orbit coupling", "program": "dft", "known_error": "In our tests on 44 magnetic insulators of 3d metals, HSE06 missed the measured gap, mostly an edge of absorption, by 0.7 eV on average, and was usually too wide."}, "notes": ["Whether the gap is direct is judged in the zone of the magnetic cell, which is 4 times as large as the crystal's primitive cell and folds its bands.", "HSE06 can open a false gap in a magnetic chalcogenide, pnictide or intermetallic compound of V, Cr, Fe, Co or Ni that is really a metal, or make a real gap far too wide: in one of our tests three times the measured one.", "The remaining notes are on the crystal's structure and ground state.", "r²SCAN+rVV10 can choose the wrong magnetic order, or give one to a crystal that really has none."], "caution": "The crystal's structure or ground state is in some doubt; see the notes after the results.", "values": {"band_gap_eV": 0.37, "gap_type": "indirect", "least_direct_gap_eV": 0.7}, "measured": ["Measured on CrSe2 (1H (trigonal prismatic) monolayer, P63/mmc): band gap 0.75 eV (monolayer, film, nanostructure, scanning tunneling spectroscopy)."], "structure": {"cell": {"a": 3.3, "c": 12.868}, "sites": [["Cr", "2c", "1/3", "2/3", 0.25], ["Se", "4f", "1/3", "2/3", 0.628]], "relaxed_in": "r²SCAN+rVV10", "starting_structure": "a guess, made by putting other elements into another crystal's structure, and relaxing or resizing it with learned potentials"}, "ground_state": {"method": "r²SCAN+rVV10", "program": "dft", "energy_above_hull_meV_per_atom": 150, "band_gap_eV": 0.36, "magnetic_order": "antiferromagnetic", "kind_of_order_is_decided_in_this_method": false}, "notes_on_the_results": {"notes": ["The remaining notes are on the crystal's structure and ground state.", "Another structure of this formula, one from the Materials Project in space group P-3m1, lies 107 meV per atom below the crystal.", "The magnetic order is undecided, since the states that were compared may fill their orbitals differently.", "In its magnetic order, a distortion strains the crystal by up to 0.8% and shifts atoms by up to 0.05 Å, which is averaged out in the structure that is given."]}, "run_times": {"this_property": ["HSE06 single point with band energies (24 atoms, 18 k-points, bands at 10 k-points, spin-polarised): 1.7 min on 32 vCPUs (AMD EPYC).", "PBEsol+U single point, 4 runs (24 atoms, 8 k-points, spin-polarised): 15 to 21 s each on 4 vCPUs (AMD EPYC), summing to 71 s.", "PBEsol+U search for the lowest filling of the orbitals (24 atoms, 8 k-points, spin-polarised, light settings): 23 s on 4 vCPUs (AMD EPYC).", "HSE06 single point (24 atoms, 18 k-points, spin-polarised): 11 min on 16 vCPUs (AMD EPYC).", "Together these used 4.0 vCPU-hours."]}}